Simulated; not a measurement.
{"formula": "Mg3Se2S", "space_group": "Cc", "property": "surface energy and band edges", "of": {"face": "(0 0 1)", "terminations": ["2 Mg, with Se2S at 0.81 Å beneath it as cut", "Mg, with Se2S at 2.47 Å beneath it as cut"]}, "method": {"name": "r²SCAN+rVV10 on a slab, with HSE06 for the band edges that are marked so", "program": "dft", "known_error": "We haven't tested such a face's values against measurement."}, "notes": ["The surface stress is rough: in our test on one face of a metal, it went from 0.8 to 1.9 N/m with the mesh and the thickness.", "The cut parts a slightly buckled plane of atoms, and a face that ends in the whole plane can have very different values.", "The cut breaks 9.0 Mg–Se (2.56 to 2.57 Å) and 2.3 Mg–S (2.46 Å) bonds per nm², for the two new faces together.", "The slab's two sides differ, so its energy and stress are their means, and any pair of numbers is in the order of the terminations.", "The slab is bare and stoichiometric. A learned potential (PET-OMat) chose its cut and starting positions, from which r²SCAN+rVV10 relaxed it, with its middle held. A reconstruction may have been missed.", "The remaining notes are on the crystal's structure and ground state.", "The gap in r²SCAN+rVV10 is typically 20 to 30% too narrow, by our tests."], "caution": "Some of these results are doubtful; see the notes after them.", "structure": {"cell": {"a": 7.143, "b": 12.379, "c": 7.138, "beta": 109.4}, "sites": [["Mg", "4a", 0, 0.0774, 0], ["Mg", "4a", 0.0032, 0.2436, 0.5133], ["Mg", "4a", 0.0176, 0.4162, 0.0138], ["Se", "4a", 0.3811, 0.0839, 0.1337], ["Se", "4a", 0.3824, 0.2525, 0.6336], ["S", "4a", 0.3818, 0.4186, 0.1342]], "relaxed_in": "r²SCAN+rVV10", "starting_structure": "a calculated one from the Alexandria database", "slab": {"atoms": 36, "thickness_A": 20.2, "surface_cell": {"a": 7.14, "b": 7.15, "gamma": 60.0}}}, "values": {"mean_surface_energy_J_per_m2": 1.01, "ionisation_energy_eV": null, "electron_affinity_eV": null, "mean_tensile_surface_stress_averaged_over_directions_N_per_m": 0.1, "outer_atoms_move_out_from_slab_middle_A": [{"Mg": -0.59}, {"Mg": -1.34}]}, "ground_state": {"method": "r²SCAN+rVV10", "program": "dft", "energy_above_hull_meV_per_atom": 39, "magnetic_order": "none"}, "notes_on_the_results": {"notes": ["Once relaxed, the slab seems to have an electric field inside, which tilts its levels from one face to the other. So its levels are unreliable, and aren't given as values.", "Relaxing forms new Mg–Se bonds of 2.52 Å in place of severed ones.", "It moves Mg atoms by up to 2.6 Å, so the values are of a face that has rearranged, and may no longer end as it was cut.", "The slab has no gap, because its faces have states of their own or charge passes between them. Moments or a larger reconstruction could open a gap and lower the energy.", "Another cut of this face, which the learned potential puts about as low or lower, wasn't calculated to the end or failed a check."]}, "run_times": {"this_property": ["The learned potential PET-OMat, first guess at the structure, which DFT may not use (12 atoms): 11 s on 4 vCPUs (Intel Xeon).", "The learned potential PET-OMat, screening and relaxations of candidate slabs, 3 runs (at most 128 atoms): from 36 s (1 face) to 6.4 min (15 faces) on 16 vCPUs, summing to 8.6 min.", "r²SCAN+rVV10 single point, 9 runs: from 19 s (12 atoms, 48 k-points) to 5.1 min (72 atoms, 6 k-points, cell with vacuum) on 4 vCPUs, summing to 13 min.", "r²SCAN+rVV10 single point, 2 runs (cell with vacuum): 3.6 min (72 atoms, 40 k-points) and 3.8 min (96 atoms, 4 k-points) on 16 vCPUs.", "r²SCAN+rVV10 single point (24 atoms, 400 k-points): 7 s on one H100 GPU.", "r²SCAN+rVV10 relaxation in a fixed cell, 3 runs (9 k-points, cell with vacuum): from 35 s (24 atoms, 4 steps) to 2.3 min (36 atoms, 5 steps) on 4 vCPUs, summing to 3.9 min.", "r²SCAN+rVV10 relaxation in a fixed cell (36 atoms, 9 k-points, cell with vacuum, 4 steps): 35 s on 16 vCPUs (Intel Xeon).", "r²SCAN+rVV10 single point with band energies, 3 runs (cell with vacuum): from 42 s (36 atoms, 9 k-points, bands at 20 k-points) to 3.5 min (96 atoms, 4 k-points, bands at 14 k-points) on 16 vCPUs (AMD EPYC), summing to 4.9 min.", "HSE06 single point with band energies (12 atoms, 3×3×3 k-mesh, bands at 3 k-points): 29 s on 16 vCPUs (Intel Xeon Platinum 8488C).", "r²SCAN+rVV10 single point with band energies (12 atoms, 3×3×3 k-mesh, bands at 1 k-point): 19 s on 4 vCPUs (Intel Xeon Platinum 8375C).", "r²SCAN+rVV10 single point, 3 runs: from 14 s (12 atoms, 36 k-points) to 19 s (24 atoms, 4 k-points, cell with vacuum) on 4 vCPUs (AMD EPYC), summing to 51 s.", "r²SCAN+rVV10 single point, 9 runs: from 12 s (60 atoms, 1 k-point, cell with vacuum) to 1.9 min (36 atoms, 64 k-points, cell with vacuum) on 16 vCPUs (AMD EPYC), summing to 7.1 min.", "HSE06 single point, 4 runs (cell with vacuum): from 23 s (24 atoms, 4 k-points) to 80 s (24 atoms, 9 k-points) on 16 vCPUs (AMD EPYC), summing to 2.9 min.", "r²SCAN+rVV10 relaxation in a fixed cell, 5 runs (cell with vacuum): from 22 s (24 atoms, 9 k-points, 5 steps) to 2.0 min (96 atoms, 4 k-points, 4 steps) on 16 vCPUs (AMD EPYC), summing to 5.4 min.", "Together these used 11 vCPU-hours and 7 s of an H100.", "These runs were for 5 cuts of its faces together."]}}